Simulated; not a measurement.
{"formula": "Ti2AlN", "space_group": "R3m", "property": "Raman spectrum", "method": {"name": "harmonic modes at Γ, from force constants by perturbation theory in r²SCAN", "program": "The DFT code, with our own scripts for the modes and their symmetries", "known_error": "In our tests on 8 metals, half of 23 measured Raman lines were met within 2.1%, but three were 13 to 15% off."}, "notes": ["Only a few kinds of bond are examined in naming a mode's motion, so it may also stretch others.", "The lines' areas aren't calculated.", "The k-points can move a metal's low modes far: in our tests a denser mesh raised one by half in one metal, and made a large imaginary one real in another."], "caution": "Some of these results are doubtful; see the notes after them.", "structure": {"cell": {"a": 2.968, "c": 20.575}, "sites": [["Ti", "3a", 0, 0, 0], ["Ti", "3a", 0, 0, 0.2196], ["Al", "3a", 0, 0, 0.4425], ["N", "3a", 0, 0, 0.6105]], "relaxed_in": "r²SCAN", "starting_structure": "a calculated one from the Alexandria database"}, "values": {"lines_allowed_by_symmetry": 6, "strongest_line_cm-1": null, "strongest_line_percent_of_area": null, "strongest_line_efficiency_1e-9_per_cm_per_sr": null, "total_efficiency_1e-9_per_cm_per_sr": null, "lines": [{"frequency_cm-1": 180, "symmetry": "E", "kinetic_energy_and_motion": "Al 80%, Ti 17%"}, {"frequency_cm-1": 232, "symmetry": "E", "kinetic_energy_and_motion": "Ti 100%"}, {"frequency_cm-1": 349, "symmetry": "A1", "kinetic_energy_and_motion": "Al 80%, Ti 18%"}, {"frequency_cm-1": 366, "symmetry": "A1", "kinetic_energy_and_motion": "Ti 100%"}, {"frequency_cm-1": 529, "symmetry": "A1", "kinetic_energy_and_motion": "N 88%; stretches Ti–N"}, {"frequency_cm-1": 601, "symmetry": "E", "kinetic_energy_and_motion": "N 87%; stretches Ti–N"}], "optical_modes_by_where_symmetry_allows_them": {"Raman and infrared": "3A1 + 3E"}}, "ground_state": {"method": "r²SCAN", "program": "dft", "energy_above_hull_meV_per_atom": 25, "magnetic_order": "none"}, "notes_on_the_results": {"notes": ["In r²SCAN the crystal has no gap, so any laser would be in resonance.", "A separate calculation of its harmonic spectrum, by frozen waves, found no imaginary mode at its own wavevectors.", "The remaining notes are on the crystal's structure and ground state.", "The crystal lies 25 meV per atom above another structure of this formula, one from the Materials Project in space group P6_3/mmc."]}, "run_times": {"this_property": ["r²SCAN DFPT Γ-point phonons with their ground state (4 atoms, 4,624 k-points): 13 min on 16 vCPUs (AMD EPYC)."]}}